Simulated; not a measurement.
{"formula": "CaAu2Al5", "space_group": "Immm", "property": "plasma frequency and Fermi velocity", "method": {"name": "r²SCAN", "program": "The DFT code and BoltzTraP2 26.3.1", "known_error": "In our tests on 28 metals, its plasma frequencies missed the measured ones by 13% in the median and were mostly too high, most of all in the magnets Fe and FeSn, at 1.7 and 2.6 times the measured."}, "notes": ["BoltzTraP2 interpolated the bands from 244 irreducible k-points. The sums over the Fermi surface are at 300 K, without spin–orbit coupling. The plasma frequency is Drude's, unscreened. All electrons are taken to have one mean free path λ, which isn't calculated. Correlations that make electrons heavier are left out."], "structure": {"cell": {"a": 4.064, "b": 7.524, "c": 9.856}, "sites": [["Ca", "2a", 0, 0, 0], ["Au", "4j", 0.5, 0, 0.2444], ["Al", "2d", 0.5, 0, 0.5], ["Al", "8l", 0, 0.1865, 0.3546]], "relaxed_in": "r²SCAN", "starting_structure": "a calculated one from the Open Quantum Materials Database"}, "values": {"plasma_frequency_eV": 5.13, "rms_fermi_velocity_1e5_m_per_s": 7.99, "resistivity_times_mean_free_path_1e-16_ohm_m2": 16.3, "lowest_plasma_frequency_eV": 4.61, "highest_plasma_frequency_eV": 6.03, "resistivity_times_mean_free_path_along_best_axis_1e-16_ohm_m2": 11.9, "resistivity_times_mean_free_path_along_worst_axis_1e-16_ohm_m2": 21.4}, "ground_state": {"method": "r²SCAN", "program": "dft", "energy_above_hull_meV_per_atom": 26, "magnetic_order": "none"}, "notes_on_the_results": {"notes": ["The plasma frequency is 6.03 eV along a, 4.62 along c and 4.61 along b, with a root mean square of 5.13. On their own k-mesh, these sums have 0.30 states per eV and atom at the Fermi level.", "The resistivity times λ is 11.9 × 10⁻¹⁶ Ω m² along a, 18.7 along c and 21.4 along b, with a harmonic mean of 16.3."]}, "run_times": {"this_property": ["r²SCAN single point with band energies (8 atoms, 288 k-points, bands at 98 k-points): 19 s on 4 vCPUs (AMD EPYC).", "r²SCAN single point with band energies, 2 runs (8 atoms, 288 k-points): 11 s (bands at 244 k-points) and 12 s (bands at 320 k-points) on 16 vCPUs (AMD EPYC).", "BoltzTraP2, band interpolation and Boltzmann transport, 2 runs (8 atoms, 4 bands): 14 s (98 irreducible k-points) and 14 s (244 irreducible k-points) on 4 vCPUs (AMD EPYC).", "Together these used 9.3 vCPU-minutes."]}}